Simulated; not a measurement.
{"formula": "Bi2Te3", "space_group": "R-3m", "property": "relaxed structure and ground state", "method": {"name": "rVV10", "program": "VASP 6.6.1", "in_general": "The crystal is relaxed with density functional theory in VASP, a plane-wave PAW code, using rVV10, a nonlocal van der Waals functional, with spin. DFT starts from a learned potential's guess (PET-MAD or PET-OMat) where that lies near the starting structure, and from the starting structure too where the guess goes far. A few collinear magnetic orders are tried wherever a moment survives, and the relaxation keeps the starting symmetry unless such an order lowers it. All this is at 0 K, for perfectly ordered crystals, without zero-point energy, spin–orbit coupling or a Hubbard U. VASP gives the energies, forces and stresses, and our own optimiser moves the atoms and the cell, with the stress corrected for the finite cutoff.", "caveats": ["Spin–orbit coupling, which is left out, may narrow or close this gap. In our tests on 266 insulators with bismuth, pooled over methods from PBE and r²SCAN to hybrids and G₀W₀, it took 0.45 eV off the gap in the median, and up to 1.7."]}, "values": {"volume_Å3_per_atom": 36.63, "density_g_per_cm3": 7.26, "formation_energy_eV_per_atom": -0.215, "band_gap_eV": 0.24, "least_direct_gap_eV": 0.24, "magnetic_order": "none"}, "structure": {"cell": {"a": 4.497, "c": 31.372}, "sites": [["Bi", "6c", 0, 0, 0.3995], ["Te", "3a", 0, 0, 0], ["Te", "6c", 0, 0, 0.2118]], "relaxed_in": "rVV10", "starting_structure": "a measured one from the Crystallography Open Database", "before_relaxation": {"space_group": "R-3m", "cell": {"a": 4.395, "c": 30.44}, "sites": [["Bi", "6c", 0, 0, 0.4005], ["Te", "3a", 0, 0, 0], ["Te", "6c", 0, 0, 0.2097]]}}, "measured": ["Measured at an unlisted temperature: a = 4.395 Å and c = 30.440 Å (Feutelais et al., Materials Research Bulletin, 1993; COD 9012064). The relaxed volume is 7.9% larger. In the measured cell, the relaxed fractional coordinates put every atom within 0.07 Å of its measured place."], "notes_on_the_results": {"notes": ["Relaxed Bi₂Te₃: space group R-3m, 5 atoms in the primitive cell, 36.63 Å³ per atom, 7.26 g/cm³", "Neighbours: Bi has 6 Te (3 at 3.12 and 3 at 3.32 Å) [BiTe₆ octahedron, angles 85 to 92°]. Te1 has 6 Bi at 3.32 Å. Te2 has 3 Bi at 3.12 Å.", "The strongest bonds, judged by their lengths, form layers, and the shortest contact between those is Te–Te at 3.84 Å.", "DFT ends in this structure both from the starting structure and from a learned potential's guess.", "Formation energy: −0.215 eV per atom, from rhombohedral Bi (space group R-3m) and trigonal Te (space group P3_121).", "Magnetism: no moments survive from a start with parallel spins.", "Band gap (rVV10): 0.24 eV, direct, at Γ. Spin–orbit coupling, which is left out, may narrow or close this gap. In our tests on 266 insulators with bismuth, pooled over methods from PBE and r²SCAN to hybrids and G₀W₀, it took 0.45 eV off the gap in the median, and up to 1.7."]}, "run_times": {"this_calculation": ["VASP, rVV10 single point, 2 runs (5 atoms, spin-polarised, light settings): 26 s (49 k-points) and 30 s (32 k-points) on 16 vCPUs (AMD EPYC).", "The learned potential PET-OMat, finite-difference Hessian to precondition DFT's relaxation, 3 runs (5 atoms): 7 to 10 s each on 4 vCPUs, summing to 25 s.", "VASP, rVV10 relaxation, 3 runs (5 atoms, 4 steps): from 71 s (49 k-points) to 3.5 min (64 k-points) on 16 vCPUs, summing to 6.8 min.", "VASP, rVV10 single point with band energies (5 atoms, 121 k-points, bands at 131 k-points): 57 s on 16 vCPUs (AMD EPYC).", "Together these used 2.3 vCPU-hours."]}}